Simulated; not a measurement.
{"formula": "YIr2Ga3", "space_group": "Cmcm", "property": "Mössbauer parameters", "of": {"nucleus": "193Ir"}, "method": {"name": "r²SCAN", "program": "dft", "known_error": "These runs use's own PAW data, which differ from the ground state's."}, "notes": ["Spin–orbit coupling is left out, which can move the gradients at and beside Ir. In our tests it moved some heavy elements' by next to nothing, and Bi's in Bi₂Se₃ by over half.", "Where the asymmetry is near 1, the signs and Vzz's axis say little."], "values": {"sites": {"Ir": {"isomer_shift_mm_per_s": -0.22, "quadrupole_splitting_mm_per_s": -2.45, "Vzz_1e21_V_per_m2": -14.3, "asymmetry": 0.83, "Vzz_axis": "at 48° to its shortest bond (to Ga)"}}}, "structure": {"cell": {"a": 9.236, "b": 7.939, "c": 5.659}, "sites": [["Y", "4c", 0, 0.1401, 0.25], ["Ir", "8e", 0.2748, 0, 0], ["Ga", "4c", 0, 0.517, 0.25], ["Ga", "8g", 0.1629, 0.7779, 0.25]], "relaxed_in": "r²SCAN", "starting_structure": "a calculated one from the Alexandria database"}, "ground_state": {"method": "r²SCAN", "program": "dft", "energy_above_hull_meV_per_atom": 62, "magnetic_order": "none"}, "notes_on_the_results": {"notes": ["The parameters are for atoms at rest. Velocities are for the γ ray of 73 keV. The splitting has the sign of eQVzz, for the ground level's tabulated quadrupole moment Q of +751 mb (Stone, IAEA, INDC(NDS)-0833, 2021).", "By Löwdin's projections in the DFT code, Ir's d orbitals hold 8.11 electrons, and dxy + dx²−y² − (dxz + dyz)/2 − dz² is +0.13, with z along the axis of Vzz. These counts move charge from anions to cations, so they compare only between sites with like neighbours, and to about 0.03 electron. A positive imbalance makes Vzz more positive, but uneven p orbitals, which aren't counted, often outweigh it.", "The isomer shift is against Ir metal, from the density at the nucleus by a straight line that is fitted to the measured shifts of 7 sites. So few sites make the known error itself unsure, and five of them are complex ions, which we calculated in salts of our own choice."]}, "run_times": {"this_property": ["r²SCAN single point with electric field gradients (12 atoms, 896 k-points): 53 s on 4 vCPUs (Intel Xeon).", "r²SCAN single point with electric field gradients on a coarser k-mesh as a check (12 atoms, 420 k-points): 26 s on 4 vCPUs (Intel Xeon).", "r²SCAN single point (12 atoms, 420 k-points): 75 s on 4 vCPUs (Intel Xeon).", "Together these used 10 vCPU-minutes."]}}